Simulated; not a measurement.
{"formula": "Sr2Bi2Ti2OF2", "space_group": "I4/mmm", "property": "surface energy and work function", "of": {"face": "(1 0 1)", "terminations": ["Sr, with F at 0.26 Å, Bi at 0.87 Å, Ti at 1.27 Å, Bi at 1.66 Å, F at 2.27 Å, Sr at 2.53 Å and TiO at 3.24 Å beneath it as cut", "TiO, with Sr at 0.71 Å beneath it as cut"]}, "method": {"name": "r²SCAN on a slab", "program": "dft", "known_error": "In our r²SCAN tests on four faces of Fe and Ni, work functions were 0.25 to 1.0 eV too low, and Fe's mean surface energy matched measurement; other magnets' are untested."}, "notes": ["Those differ slightly, which adds to the error of any difference between the runs, and can by itself fail a check.", "The slab was started in the crystal's magnetic order, and no other was tried at the face.", "The surface stress is rough: in our test on one face of a metal, it went from 0.8 to 1.9 N/m with the mesh and the thickness.", "The moments are sizes, for each element's outermost atoms, however deep those lie. Each is within a sphere whose radius is about 0.4 of its atom's shortest bond, so a change in that bond at the face changes the value by that alone.", "The slab's two sides differ, so its energy and stress are their means, and any pair of numbers is in the order of the terminations.", "The slab is bare and stoichiometric. A learned potential (PET-OMat) chose its cut and starting positions, from which r²SCAN relaxed it, with its middle held. A reconstruction may have been missed, and no other thickness was tried.", "The values leave out spin–orbit coupling.", "The remaining notes are on the crystal's structure and ground state.", "Without a U, r²SCAN can turn an insulating oxide or halide with moments into a metal.", "r²SCAN can give a metal moments that are too large, or that the real one lacks, and can choose the wrong order."], "caution": "The crystal's structure or ground state is in some doubt; see the notes after the results.", "structure": {"cell": {"a": 4.135, "c": 21.483}, "sites": [["Sr", "4e", 0, 0, 0.1856], ["Bi", "4e", 0, 0, 0.4022], ["Ti", "4c", 0, 0.5, 0], ["O", "2a", 0, 0, 0], ["F", "4d", 0, 0.5, 0.25]], "relaxed_in": "r²SCAN", "starting_structure": "a calculated one from the Materials Project", "slab": {"atoms": 36, "thickness_A": 16.1, "surface_cell": {"a": 4.17, "b": 11.13, "gamma": 79.2}}}, "values": {"mean_surface_energy_J_per_m2": 0.83, "work_function_eV": [2.78, 2.36], "mean_tensile_surface_stress_averaged_over_directions_N_per_m": 0.8, "outer_atoms_move_out_from_slab_middle_A": [{"Sr": -0.14}, {"Ti": -0.15, "O": -0.09}], "moment_within_spheres_of_topmost_atoms_μB": [{"Ti": 0.34}, {"Ti": 0.76}], "their_moment_within_spheres_in_the_crystal_μB": [{"Ti": 0.56}, {"Ti": 0.43}]}, "ground_state": {"method": "r²SCAN", "program": "dft", "energy_above_hull_meV_per_atom": 0, "magnetic_order": "antiferromagnetic"}, "notes_on_the_results": {"notes": ["The cut breaks 8.8 Sr–Bi (3.48 Å), 4.4 Bi–Ti (2.98 Å), 4.4 Sr–F (2.48 Å), 4.4 Ti–Ti (2.97 Å) and 2.2 Ti–O (2.07 Å) bonds per nm², for the two new faces together.", "Another cut of this face gives 0.83 J/m², as the mean of its two sides.", "The remaining notes are on the crystal's structure and ground state.", "In its magnetic order, a distortion strains the crystal by up to 0.8% and shifts atoms by up to 0.06 Å, which is averaged out in the structure that is given.", "Spin–orbit coupling takes the ground state's density of states at the Fermi level from 0.06 to 0.01 per eV per atom."]}, "run_times": {"this_property": ["The learned potential PET-OMat, first guess at the structure, which DFT may not use (18 atoms): 10 s on 4 vCPUs (AMD EPYC).", "The learned potential PET-OMat, screening and relaxations of candidate slabs, 4 runs: from 43 s (at most 96 atoms, 1 face) to 3.0 min (at most 96 atoms, 9 faces) on 16 vCPUs, summing to 6.1 min.", "r²SCAN relaxation in a fixed cell, 5 runs (spin-polarised, cell with vacuum): from 51 s (18 atoms, 45 k-points, 5 steps) to 5.5 min (36 atoms, 36 k-points, 6 steps) on 16 vCPUs (AMD EPYC), summing to 15 min.", "r²SCAN single point, 3 runs (36 atoms, spin-polarised): from 17 min (49 k-points, cell with vacuum) to 73 min (390 k-points) on 16 vCPUs (AMD EPYC), summing to 1.9 h.", "r²SCAN single point (72 atoms, 39 k-points, spin-polarised, cell with vacuum): 22 min on 32 vCPUs (AMD EPYC).", "r²SCAN single point, 6 runs (spin-polarised): from 97 s (18 atoms, 91 k-points, cell with vacuum) to 4.9 min (36 atoms, 65 k-points, cell with vacuum) on 16 vCPUs (AMD EPYC), summing to 23 min.", "r²SCAN single point (36 atoms, 7×7×7 k-mesh, spin-polarised): 3.2 min on 32 vCPUs (AMD EPYC).", "r²SCAN relaxation in a fixed cell, 2 runs (spin-polarised, cell with vacuum): 23 min (36 atoms, 25 k-points, 4 steps) and 2.6 h (72 atoms, 18 k-points, 8 steps) on 16 vCPUs (AMD EPYC).", "Together these used 102 vCPU-hours.", "These runs were for 6 cuts of its faces together."]}}